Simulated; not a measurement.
{"formula": "Tl2Ga2Sb2O7", "space_group": "P-3m1", "property": "relaxed structure and formation energy", "method": {"name": "r²SCAN", "program": "our DFT code", "known_error": "On oxides and halides in our tests, it missed measured formation enthalpies by 0.07 eV per atom and volumes by 1% on average. Its competing phases and elements may have used any of our builds. Put on one zero, their energies agreed within 0.13 meV per atom in nine of ten, but about one magnetic run in fifty ended in another state."}, "notes": ["A learned potential took the relaxation's first steps, and DFT finished it. No distortion of lower symmetry was looked for, except any that an order of spins or orbitals brings, so the crystal may be unstable against one.", "The values with spin–orbit coupling rest on a further run, with no atom moved. All the others leave it out. In our tests on six compounds, our DFT code and VASP differed by 0.01 eV per atom on average in the coupling's effect on the formation energy.", "The hull is built from a list of measured and predicted phases of these elements, in the same method. Most of those were relaxed by a learned potential and then loosely by DFT, which in a few left the potential's cell as it was.", "Without spin–orbit coupling, which lowers free atoms of Tl, Pb, Bi and Po, the cohesive energy is too high.", "A label such as O1 counts that element's sites, in the structure's order.", "Our list of phases has no other structure of this formula, so none was compared.", "The gap in r²SCAN is typically 20 to 30% too narrow, by our tests."], "values": {"formation_energy_eV_per_atom": -1.517, "energy_above_hull_meV_per_atom": 25, "cohesive_energy_eV_per_atom": 4.2, "band_gap_eV": 3.25, "gap_is_direct": false, "least_direct_gap_eV": 3.34, "density_g_per_cm3": 6.15, "volume_Å3_per_atom": 18.78, "magnetic_order": "none", "formation_energy_with_spin_orbit_eV_per_atom": -1.484, "band_gap_with_spin_orbit_eV": 3.19, "least_direct_gap_with_spin_orbit_eV": 3.27, "dimensions_of_bonding": 3, "is_polar": false, "nearest_neighbours_Å": {"Ga–O": 1.79, "Sb–O": 1.95, "Tl–O": 3.0}, "neighbours": {"Tl": "9 O (3 at 3.00 and 6 at 3.06 Å)", "Ga": "4 O (1 at 1.79 and 3 at 1.85 Å) [GaO₄ tetrahedron]", "Sb": "3 O at 1.95 Å [SbO₃ trigonal pyramid]", "O1": "2 Ga at 1.79 Å (180° apart)", "O2": "1 Ga at 1.85 Å, 1 Sb at 1.95 Å (Ga–O–Sb 124°) and 3 Tl (1 at 3.00 and 2 at 3.06 Å)"}, "shortest_distances_of_other_pairs_Å": {"Ga–Sb": 3.36, "Ga–Ga": 3.57, "Tl–Sb": 3.63, "Tl–Tl": 3.67, "Tl–Ga": 3.73}, "lowest_mixture_of_other_formulas": [{"formula": "TlSbO2", "space_group": "Pbcm", "share_of_atoms": 0.615, "formation_energy_eV_per_atom": -1.201, "structure_is_from": "our own calculations"}, {"formula": "Ga2O3", "space_group": "C2/m", "share_of_atoms": 0.385, "formation_energy_eV_per_atom": -2.087, "structure_is_from": "the Materials Project"}], "energy_above_that_mixture_meV_per_atom": 25}, "structure": {"cell": {"a": 5.778, "c": 8.444}, "sites": [["Tl", "2d", "1/3", "2/3", 0.4098], ["Ga", "2c", 0, 0, 0.2114], ["Sb", "2d", "1/3", "2/3", 0.8398], ["O", "1a", 0, 0, 0], ["O", "6i", 0.1721, 0.8279, 0.7091]], "relaxed_in": "r²SCAN", "before_relaxation": {"source": "a calculated one, made by putting other elements into a structure from the Materials Project or the Crystallography Open Database and relaxing it with the learned potential PET-OMat", "space_group": "P-3m1", "cell": {"a": 5.841, "c": 8.852}, "sites": [["Tl", "2d", "1/3", "2/3", 0.4125], ["Ga", "2c", 0, 0, 0.2048], ["Sb", "2d", "1/3", "2/3", 0.8404], ["O", "1a", 0, 0, 0], ["O", "6i", 0.1715, 0.8285, 0.7142]]}}, "notes_on_the_results": {"notes": ["Through its 9 O, Tl shares faces with 3 Tl and 1 Sb, edges with 3 Ga and 3 Sb, and corners with 6 Tl and 3 Ga. Through its 4 O, Ga shares edges with 3 Tl, and corners with 3 Tl, 1 Ga (Ga–O–Ga 180°) and 3 Sb. Through its 3 O, Sb shares a face with 1 Tl, edges with 3 Tl, and corners with 3 Ga.", "The formation energy is relative to hcp Tl, α-Ga, rhombohedral Sb and O₂ molecules.", "No moments survive from a start with parallel spins.", "The band gap is indirect, from a point near k = (0.02, 0.42, 0.24) to K. The least direct gap lies at a point near k = (0.34, 0.31, 0). Here k is in the reciprocal axes of the conventional cell."]}, "run_times": {"relaxation_and_ground_state": ["Our DFT code, r²SCAN single point, 2 runs (13 atoms): 6 s (36 k-points) and 10 s (48 k-points, spin-polarised) on 4 vCPUs (Intel Xeon).", "Our DFT code, r²SCAN relaxation (13 atoms, 48 k-points, 7 steps): 22 s on 4 vCPUs (Intel Xeon).", "Our DFT code, r²SCAN relaxation (13 atoms, 240 k-points, 2 steps): 7 s on 16 vCPUs (Intel Xeon).", "Our DFT code, r²SCAN single point with band energies, 3 runs (13 atoms, 48 k-points): from 15 s (bands at 47 k-points) to 16 s (bands at 42 k-points) on 4 vCPUs (Intel Xeon), summing to 47 s.", "Our DFT code, r²SCAN+SOC single point with band energies (13 atoms, 36 k-points, bands at 12 k-points): 11 s on 16 vCPUs (Intel Xeon).", "Together these used 10 vCPU-minutes."]}}